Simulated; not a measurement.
{"material": "amorphous SiO₂/largely crystalline HfO₂ with an oxide layer of 75% Ba and 25% Yb", "family": "dipole layers between amorphous silica and largely crystalline hafnia", "design": {"dopant": "Yb", "codopant": "Ba", "share": 75}, "added_cations_1e14_per_cm2": {"Ba": 5.44, "Yb": 1.81}, "method": "Learned potentials made this structure. NEP89 quenched the two films, and PET-MAD relaxed them, and then, with every mass set to 25 u, melted the middle of the stack at 5000 K, held it at 3200 K for 4.5 ps, cooled it to 1400 K in 9 ps and then to 100 K, and relaxed it. r²SCAN in VASP at 420 eV (PAW, Γ point, dipole correction) then relaxed it for up to 12 steps, towards 0.12 eV/Å. Atoms tagged 0 stayed where the potentials put them, and those tagged 2 moved as one body. A threshold shift is the vacuum step of a blank, which is the same stack with a layer of HfO₂, less this stack's. The learned potential is poor for open 4f shells, so it melted Lu in place of Yb, and only the DFT relaxation tells the two apart. There Yb is trivalent, with its 4f electrons held in the core, so their levels are left out of the gap. Our DFT code has no PAW file of Eu, Gd or Yb with 4f in the core, so VASP calculated these cells. The undoped ones are our DFT code's.", "check_against_measurements": "This method missed its check: for six elements, differences between mean shifts were 0.32 V off, where 0.25 was allowed and predicting no change gives 0.44. That supports a large change's direction, and not its size. The other quantities are unchecked. No measured shift was compared for Ba. No measured shift was compared for Yb.", "limits": "There is no silicon channel, gate metal or fixed charge, and the layer was put at the interface by hand. The potentials have no explicit long-range electrostatics. PET-MAD's energies favour large dipoles more than r²SCAN's do, so it probably exaggerates differences between layers. The slab's free faces can set its gap. The melt's height is fixed by an assumed volume for each oxide, which the added thickness mostly repeats.", "note": "This is one small glass. Its step scatters from glass to glass by 0.6 to 1.2 V, depending on the layer, so only the mean of many is a prediction. A state's shares are of its weight inside VASP's PAW spheres, and another division would give other shares.", "zero_of_the_shifts": "The blank only adds HfO₂ to HfO₂, which should shift nothing, yet its vacuum step lies 0.26 ± 0.05 V from that of the stack with no layer, for an unknown cause. So the zero of these shifts is unsure by about that much, and those from the blank were mostly more negative than the measured ones.", "threshold_shift_of_all_cells_V": {"mean": -1.179, "standard_error": 0.086, "cells": 127, "mean_from_the_stack_with_no_layer": -0.911}, "r2SCAN": {"vacuum_step_hafnia_less_silica_eV": 0.251, "slab_gap_eV": 3.85, "highest_filled_state_shares": {"Si": 0.0, "O": 0.95, "Hf": 0.05, "Yb": 0.0, "Ba": 0.0}, "lowest_empty_state_shares": {"Si": 0.24, "O": 0.56, "Hf": 0.11, "Yb": 0.03, "Ba": 0.05}, "threshold_shift_V": -2.653, "largest_force_left_eV_per_angstrom": 1.227, "dopants": {"Ba": {"effective_coordination_number": 6.39, "oxygen_bond_angstrom": 2.746, "share_of_its_oxygens_on_Si": 0.46, "share_of_its_oxygens_on_Hf": 0.62}, "Yb": {"effective_coordination_number": 4.63, "oxygen_bond_angstrom": 2.163, "share_of_its_oxygens_on_Si": 0.5, "share_of_its_oxygens_on_Hf": 0.6}}, "Si_O_Si_bridges": 42, "oxygens_on_one_Si": 12, "O_O_bonds": 0}, "structure_from_the_learned_potentials": {"cell_angstrom": [10.5, 10.5, 30.0], "elements": "Si O O O O O Si Si Si O O Si O O O O Si O Si O O Si Si O O O Si O O Si O O Si Si O Si O Si O O Si Si Si O O O O O Si O O O O O O O O O Si O O O Si O Si O Si O O O Si O Hf Hf Hf O O O O O O O O O O O O Hf Hf Hf O O Hf Hf Hf O Hf Hf O Hf Hf O O O O O Hf O O O Hf Hf O Hf O O O Hf O Hf O O O O O O O O Hf O O O O O O Hf Hf Hf O Hf O O O O O O Yb O O O Ba Ba Ba O Yb O Ba Ba O Ba O", "tags": "11100010111010010101100000010100011110001100100101010010101101101001010122221122211221111112112221212121112211112111221221111222221221212221112211111111111111111", "positions_angstrom": [[9.909, 6.65, 10.815], [9.063, 5.428, 10.09], [5.405, 9.379, 10.494], [1.648, 9.165, 5.833], [3.771, 7.743, 5.455], [7.476, 1.032, 6.096], [0.941, 3.051, 13.391], [8.667, 5.42, 8.509], [7.304, 5.09, 17.235], [1.912, 1.736, 12.864], [5.658, 3.348, 11.747], [5.131, 8.196, 6.242], [0.165, 7.995, 13.996], [7.151, 5.95, 8.389], [3.136, 3.356, 7.398], [9.78, 8.11, 10.154], [9.757, 3.975, 6.487], [9.143, 6.71, 12.262], [4.71, 3.02, 7.37], [4.547, 1.396, 13.08], [1.809, 4.315, 9.546], [0.182, 9.459, 6.449], [2.316, 7.725, 6.151], [6.136, 0.165, 8.118], [9.752, 8.157, 6.112], [8.655, 4.036, 7.675], [6.038, 0.501, 6.558], [3.115, 10.051, 11.619], [9.465, 2.635, 5.682], [1.742, 4.867, 11.063], [4.958, 1.707, 6.432], [1.26, 6.576, 5.732], [10.224, 6.617, 6.297], [4.066, 8.754, 11.225], [8.274, 5.55, 15.951], [5.131, 2.407, 10.483], [4.417, 6.108, 19.401], [5.891, 5.716, 7.4], [1.317, 1.88, 8.7], [0.708, 3.971, 7.204], [6.388, 10.374, 9.683], [5.387, 2.794, 13.357], [0.189, 0.71, 8.859], [9.818, 6.382, 7.868], [7.877, 9.819, 9.93], [0.458, 9.828, 8.025], [9.933, 0.17, 5.733], [6.282, 1.248, 10.549], [9.016, 1.282, 6.449], [0.747, 3.952, 11.992], [6.062, 6.858, 6.226], [3.611, 1.944, 10.807], [9.345, 1.273, 8.07], [4.539, 5.926, 8.292], [3.473, 7.754, 10.085], [2.402, 7.455, 7.761], [9.057, 9.395, 12.312], [9.585, 5.311, 5.558], [3.216, 1.094, 12.158], [3.19, 5.028, 11.626], [4.741, 8.423, 7.813], [4.468, 7.935, 12.531], [9.276, 8.023, 13.271], [5.104, 2.772, 8.915], [9.257, 9.542, 10.694], [5.697, 9.625, 5.736], [1.774, 3.389, 8.269], [0.95, 6.294, 10.943], [5.662, 4.224, 6.8], [6.312, 5.792, 13.537], [3.788, 7.325, 8.568], [10.301, 0.255, 10.368], [4.438, 4.491, 24.105], [7.938, 9.744, 24.123], [6.187, 1.827, 23.008], [7.938, 0.712, 22.731], [3.748, 9.02, 17.35], [6.848, 0.067, 16.03], [6.189, 8.45, 24.492], [4.438, 3.238, 22.52], [7.941, 8.493, 22.538], [3.347, 9.543, 19.8], [3.239, 9.918, 14.402], [6.185, 5.639, 24.538], [6.184, 0.393, 24.544], [6.172, 1.433, 20.858], [9.936, 4.735, 20.451], [4.285, 4.486, 20.469], [1.746, 9.044, 18.269], [6.746, 6.728, 15.124], [6.38, 6.983, 20.964], [4.438, 0.711, 22.723], [5.643, 9.646, 17.345], [0.763, 3.167, 20.4], [4.437, 9.746, 24.12], [0.937, 0.712, 22.724], [0.937, 4.493, 24.111], [6.457, 2.353, 19.214], [4.44, 8.491, 22.537], [3.341, 8.378, 15.47], [7.936, 4.491, 24.109], [9.977, 2.435, 13.646], [2.687, 0.396, 24.541], [5.495, 8.276, 15.584], [1.992, 0.7, 18.139], [2.226, 4.7, 20.387], [2.689, 7.081, 23.018], [9.684, 3.199, 24.484], [9.941, 1.68, 20.604], [0.648, 2.987, 18.442], [8.002, 5.583, 20.494], [0.928, 6.356, 20.374], [9.69, 8.452, 24.494], [4.605, 7.886, 20.267], [9.816, 1.217, 16.405], [6.471, 4.198, 20.259], [7.938, 5.967, 22.725], [9.687, 1.83, 23.012], [5.892, 5.714, 16.708], [9.689, 7.082, 23.019], [2.689, 5.64, 24.538], [2.669, 7.234, 20.972], [6.053, 8.783, 19.041], [1.186, 7.081, 18.586], [2.523, 1.965, 20.843], [2.689, 3.2, 24.476], [0.933, 3.239, 22.526], [9.688, 0.395, 24.545], [2.688, 1.828, 23.007], [7.937, 3.24, 22.523], [7.092, 3.487, 17.346], [9.687, 5.64, 24.538], [0.939, 5.964, 22.724], [10.442, 9.75, 18.767], [0.938, 8.49, 22.537], [10.204, 1.221, 18.335], [0.937, 9.746, 24.119], [6.188, 7.082, 23.017], [6.186, 3.198, 24.478], [3.459, 1.007, 19.379], [1.474, 8.618, 16.338], [9.541, 7.129, 20.876], [4.439, 5.964, 22.72], [2.688, 8.452, 24.491], [4.499, 3.829, 14.158], [3.144, 6.426, 14.975], [7.867, 1.831, 16.12], [5.191, 0.938, 18.171], [1.534, 3.881, 14.618], [7.95, 5.796, 18.535], [0.424, 6.21, 15.917], [6.176, 9.941, 13.606], [0.68, 0.015, 14.59], [8.035, 8.066, 14.286], [4.178, 5.828, 13.214], [4.352, 3.081, 19.086], [3.558, 4.16, 16.483], [8.325, 4.018, 12.554], [8.094, 1.362, 18.457], [8.291, 9.67, 20.351], [6.793, 2.377, 14.046]]}, "structure_after_r2SCAN": {"cell_angstrom": [10.5, 10.5, 30.0], "elements": "Si O O O O O Si Si Si O O Si O O O O Si O Si O O Si Si O O O Si O O Si O O Si Si O Si O Si O O Si Si Si O O O O O Si O O O O O O O O O Si O O O Si O Si O Si O O O Si O Hf Hf Hf O O O O O O O O O O O O Hf Hf Hf O O Hf Hf Hf O Hf Hf O Hf Hf O O O O O Hf O O O Hf Hf O Hf O O O Hf O Hf O O O O O O O O Hf O O O O O O Hf Hf Hf O Hf O O O O O O Yb O O O Ba Ba Ba O Yb O Ba Ba O Ba O", "tags": "11100010111010010101100000010100011110001100100101010010101101101001010122221122211221111112112221212121112211112111221221111222221221212221112211111111111111111", "positions_angstrom": [[10.036, 6.586, 10.728], [9.13, 5.375, 10.059], [5.525, 9.326, 10.501], [1.648, 9.165, 5.833], [3.771, 7.743, 5.455], [7.476, 1.032, 6.096], [1.207, 3.017, 13.495], [8.667, 5.42, 8.509], [8.203, 5.07, 16.923], [2.202, 1.715, 13.035], [5.805, 3.394, 11.675], [5.131, 8.196, 6.242], [0.676, 7.785, 13.695], [7.151, 5.95, 8.389], [3.136, 3.356, 7.398], [9.886, 8.032, 10.019], [9.757, 3.975, 6.487], [9.298, 6.682, 12.178], [4.71, 3.02, 7.37], [4.943, 1.344, 13.057], [1.89, 4.272, 9.563], [0.182, 9.459, 6.449], [2.316, 7.725, 6.151], [6.136, 0.165, 8.118], [9.752, 8.157, 6.112], [8.655, 4.036, 7.675], [6.038, 0.501, 6.558], [3.212, 9.991, 11.571], [9.465, 2.635, 5.682], [1.862, 4.774, 11.097], [4.958, 1.707, 6.432], [1.26, 6.576, 5.732], [10.224, 6.617, 6.297], [4.184, 8.708, 11.256], [8.935, 5.549, 15.501], [5.2, 2.392, 10.487], [5.539, 5.99, 19.14], [5.891, 5.716, 7.4], [1.317, 1.88, 8.7], [0.708, 3.971, 7.204], [6.461, 10.35, 9.673], [5.732, 2.763, 13.292], [0.189, 0.71, 8.859], [9.818, 6.382, 7.868], [7.961, 9.779, 9.957], [0.458, 9.828, 8.025], [9.933, 0.17, 5.733], [6.383, 1.242, 10.5], [9.016, 1.282, 6.449], [0.898, 3.805, 12.024], [6.062, 6.858, 6.226], [3.752, 1.844, 10.951], [9.345, 1.273, 8.07], [4.539, 5.926, 8.292], [3.553, 7.728, 10.106], [2.402, 7.455, 7.761], [9.374, 9.296, 12.249], [9.585, 5.311, 5.558], [3.492, 0.937, 12.367], [3.301, 4.976, 11.661], [4.741, 8.423, 7.813], [4.61, 7.884, 12.563], [9.704, 7.91, 13.188], [5.104, 2.772, 8.915], [9.398, 9.453, 10.622], [5.697, 9.625, 5.736], [1.774, 3.389, 8.269], [1.049, 6.189, 10.916], [5.662, 4.224, 6.8], [6.692, 5.811, 13.363], [3.788, 7.325, 8.568], [10.365, 0.238, 10.363], [5.599, 4.447, 23.793], [9.099, 9.699, 23.811], [7.349, 1.782, 22.696], [9.099, 0.667, 22.419], [4.563, 9.328, 16.82], [7.822, 0.124, 15.705], [7.351, 8.405, 24.181], [5.6, 3.194, 22.208], [9.103, 8.449, 22.226], [4.465, 9.42, 19.43], [3.578, 10.097, 13.979], [7.347, 5.594, 24.226], [7.346, 0.348, 24.232], [7.327, 1.398, 20.558], [11.09, 4.702, 20.121], [5.448, 4.388, 20.257], [2.745, 9.056, 17.968], [7.243, 6.71, 14.931], [7.553, 6.989, 20.626], [5.599, 0.666, 22.411], [6.539, 9.676, 16.937], [1.935, 3.157, 20.112], [5.599, 9.701, 23.808], [2.099, 0.668, 22.412], [2.099, 4.448, 23.799], [7.553, 2.325, 18.905], [5.602, 8.446, 22.225], [4.024, 8.539, 15.017], [9.098, 4.447, 23.797], [10.223, 2.43, 13.903], [3.849, 0.351, 24.229], [6.141, 8.398, 15.189], [2.996, 0.68, 18.032], [3.382, 4.666, 20.086], [3.851, 7.037, 22.706], [10.846, 3.155, 24.172], [11.112, 1.67, 20.336], [1.809, 2.979, 18.164], [9.162, 5.547, 20.161], [2.085, 6.322, 20.102], [10.852, 8.407, 24.182], [5.722, 7.778, 19.938], [10.879, 1.161, 16.254], [7.609, 4.168, 19.972], [9.1, 5.922, 22.413], [10.848, 1.785, 22.7], [6.719, 5.725, 16.62], [10.851, 7.038, 22.707], [3.851, 5.596, 24.226], [3.833, 7.17, 20.678], [7.005, 8.641, 18.516], [2.362, 7.061, 18.329], [3.7, 1.938, 20.569], [3.85, 3.155, 24.164], [2.095, 3.195, 22.215], [10.85, 0.35, 24.233], [3.849, 1.784, 22.695], [9.099, 3.195, 22.211], [8.068, 3.46, 17.01], [10.849, 5.595, 24.227], [2.101, 5.92, 22.412], [11.451, 9.704, 18.533], [2.1, 8.446, 22.225], [11.287, 1.209, 18.154], [2.099, 9.702, 23.807], [7.35, 7.038, 22.705], [7.348, 3.153, 24.166], [4.57, 0.905, 19.132], [2.258, 8.635, 16.066], [10.678, 7.067, 20.561], [5.601, 5.92, 22.408], [3.849, 8.408, 24.179], [4.934, 3.785, 14.208], [3.826, 6.488, 14.938], [8.997, 1.87, 15.774], [6.273, 0.882, 17.956], [1.838, 4.02, 14.543], [9.062, 5.688, 18.164], [1.109, 6.219, 15.828], [6.928, 10.09, 13.319], [1.072, -0.265, 14.372], [8.606, 8.083, 14.326], [4.536, 5.684, 13.139], [5.456, 3.048, 18.827], [4.25, 4.377, 16.716], [8.602, 4.053, 12.51], [9.2, 1.417, 18.2], [9.226, 9.61, 20.007], [7.218, 2.343, 13.761]]}, "run_times": ["melt and quench of 2 cells with the learned potential PET-MAD, 64 runs (161 atoms): 2,278 to 5,481 s each on 4 vCPUs (AMD EPYC, Intel Xeon).", "r²SCAN relaxation in VASP, 127 runs (161 atoms): 1,347 to 9,140 s each on 16 vCPUs (AMD EPYC, Intel Xeon).", "HSE06 single point in VASP, 4 runs (161 atoms): 1,898 to 2,344 s each on 16 vCPUs (AMD EPYC)."]}